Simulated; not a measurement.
{"formula": "SrPt2As2", "space_group": "P2_1/c", "property": "Bader charges", "method": {"name": "r²SCAN, with Bader's analysis of the density", "program": "our DFT code", "known_error": "In our tests on over 100 crystals, our DFT code's and VASP's mean charges of an element differed by 0.01 e in the median, and by about 0.3 e at most, in perchlorates, where our DFT code's match a calculation with all the electrons."}, "notes": ["Sites are numbered by element in the order of the structure's list, and are given only where an element's atoms differ by 0.05 e or more.", "A Bader charge is not an oxidation state: in a salt it's usually smaller, and in an alloy it also counts how the atoms share the space.", "Our own script averages the atoms' charges, and gives any maximum of the density on a bond between two like atoms of a non-metal or metalloid to those atoms.", "Electrons between the atoms, as in an electride, count as an atom's unless the density has a maximum there.", "The values leave out spin–orbit coupling."], "structure": {"cell": {"a": 9.931, "b": 4.529, "c": 8.904, "beta": 90.67}, "sites": [["Sr", "4e", 0.2468, 0.2378, 0.1269], ["Pt", "4e", 0.1186, 0.7469, 0.374], ["Pt", "4e", 0.4982, 0.6673, 0.1423], ["As", "4e", -0.0013, 0.7446, 0.1232], ["As", "4e", 0.3718, 0.7009, 0.3868]], "relaxed_in": "r²SCAN", "starting_structure": "a calculated one from the Materials Project"}, "values": {"mean_charges_e": {"Sr": 1.44, "Pt": -0.68, "As": -0.04}, "charges_of_unlike_sites_e": {"Pt1": -0.78, "Pt2": -0.58}, "mean_basin_volumes_Å3": {"Sr": 17.7, "Pt": 22.6, "As": 18.7}}, "ground_state": {"method": "r²SCAN", "program": "our DFT code", "energy_above_hull_meV_per_atom": 65, "magnetic_order": "none"}, "run_times": {"this_property": ["Our DFT code, r²SCAN single point with Bader charges (20 atoms, 216 k-points): 42 s on 16 vCPUs (AMD EPYC)."]}}